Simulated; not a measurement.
{"formula": "CaNiPdGa2", "space_group": "I-4m2", "property": "orbital make-up of the electronic states", "method": {"name": "r²SCAN, with Löwdin's projections of the states", "program": "our DFT code", "known_error": "In our tests on 61 crystals, our DFT code and VASP agreed within 0.05 eV on a centre and 1 point on a share nine times in ten, but another choice of orbitals often changes a share by 10 to 60% of itself, and typically moves a centre by 0.1 eV, or by 0.3 for an early metal's d and 0.7 for a metal's p."}, "notes": ["Our DFT code projects the states on free atoms' orbitals, made orthogonal by Löwdin's method, and our own script averages over energy, so counts and shares are approximate.", "A shell's centre is the mean energy of the middle 80% of its filled states, over all its element's atoms, and its marks are the means around their 10% and 90% points. Its count includes its share of the bonds, so a formally empty shell has one too.", "Energies are from the Fermi level, and states are counted down to −12 eV, or −17 for Ga 4s and Ga 4p. A shell may have gaps between its marks, so its centre is a mean and needn't be a level. Weight in a distant band can pull a mark far out, and the centre too.", "Densities of states are of both spins, and are converged to about 5%, except beside narrow peaks and in dips. Those at the Fermi level are averaged over about 0.1 eV, so beside a steep edge they take in its tail.", "The rest of the states lies in shells that aren't named, such as most elements' outer s, or in no orbital, as between the atoms. Most metals' empty p shells aren't projected on, so their neighbours' counts and shares take in part of that weight.", "The empty d shell of Ca is projected on for the shares, and not for the counts.", "The d shell of Ca is wide enough to take in part of the neighbours' states, so its weight at the Fermi level can be too high."], "values": {"filled_shells": {"Ni 3d": {"electrons_per_atom": 8.9, "centre_eV": -1.81, "lower_mark_eV": -2.8, "upper_mark_eV": -1.1}, "Pd 4d": {"electrons_per_atom": 9.3, "centre_eV": -3.74, "lower_mark_eV": -5.1, "upper_mark_eV": -2.1}, "Ga 4s": {"electrons_per_atom": 1.3, "centre_eV": -6.72, "lower_mark_eV": -8.6, "upper_mark_eV": -1.9}, "Ga 4p": {"electrons_per_atom": 2.5, "centre_eV": -2.8, "lower_mark_eV": -6.0, "upper_mark_eV": -0.5}}, "states_at_the_fermi_level_per_eV_per_atom": 0.52, "mean_states_per_eV_per_atom_in_ranges_from_the_fermi_level": {"−1.5 to 0 eV": 0.56, "−0.3 to 0 eV": 0.44, "0 to 0.3 eV": 0.58, "0 to 1.5 eV": 0.5}, "shares_at_the_fermi_level_percent": {"Ga 4p": 37, "Ni 3d": 26, "Ca 3d": 14, "Pd 4d": 11, "Ga 4s": 3, "the rest": 8}, "states_at_the_fermi_level_per_eV_per_atom_of_its_element": {"Ca 3d": 0.35, "Ni 3d": 0.68, "Pd 4d": 0.29, "Ga 4s": 0.043, "Ga 4p": 0.48}}, "structure": {"cell": {"a": 4.064, "c": 10.657}, "sites": [["Ca", "2a", 0, 0, 0], ["Ni", "2c", 0, 0.5, 0.25], ["Pd", "2d", 0, 0.5, 0.75], ["Ga", "4e", 0, 0, 0.3775]], "relaxed_in": "r²SCAN", "starting_structure": "a calculated one from the Alexandria database"}, "ground_state": {"method": "r²SCAN", "program": "our DFT code", "energy_above_hull_meV_per_atom": 64, "magnetic_order": "none"}, "notes_on_the_results": {"notes": ["Within 1.5 eV of the Fermi level the density of states, per eV and atom and averaged over about 0.1 eV, is highest (1.89) at the lower end of that range. Within 1.5 eV of the Fermi level it is lowest (0.35) at −1.05 eV."]}, "run_times": {"this_property": ["Our DFT code, r²SCAN single point with density of states, 2 runs (5 atoms, 9×9×9 k-mesh, 17×17×17 k-mesh for the density of states): 55 to 60 s each on 4 vCPUs (AMD EPYC).", "Of these, the runs added for the analysis of the shells (methods run: r²SCAN) used 3.7 vCPU-minutes.", "Of these, the runs added for the analysis of the Fermi level (methods run: r²SCAN) used 4.0 vCPU-minutes.", "A calculation may also rest on runs that weren't added for it."]}}